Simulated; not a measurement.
{"series": "The ions of YMe₃₋ₙ(OH)ₙ, in the gas", "what_changes": "the number of Me ligands that OH replaces, n", "about": "These values are gathered from the members' own records, and the series may have further members that aren't given here. A pair of members is compared in the methods that have both. The methods disagree on it if two put it in opposite orders, each by more than any stated margin, and it's otherwise too close to tell if one is within that margin. Signs are counted likewise. A percentage is null where the mean size is within the margin. Agreement between methods doesn't show that they're right.", "quantities": [{"quantity": "the vertical ionisation energy, in eV", "methods_and_checks": ["Single points in PySCF, in a triple-zeta basis with diffuse functions (quadruple zeta for CCSD(T)), on ωB97X-D3(BJ) structures, with a shared spin–orbit shift and, unless the value is vertical, zero-point energy. A member may never have been made. The check that follows covers only the members that are marked as within it. On 24 measured vertical ionisation energies of transition metals' compounds (d⁰ and d¹⁰ halides and oxides, metallocenes and two carbonyls), ωB97M-V is off by a mean of 0.22 eV (2.3%), which passes the limit of 5% that was set beforehand, as do its trends."], "members": [{"member": "YMe3", "ωB97M-V": 8.58, "PBE0-D3(BJ)": 8.18, "r²SCAN-D4": 7.94, "B2GP-PLYP-D3(BJ)": 8.38, "CCSD(T)": 8.57}, {"member": "YMe2(OH)", "ωB97M-V": 8.45, "PBE0-D3(BJ)": 8.07, "r²SCAN-D4": 7.82, "B2GP-PLYP-D3(BJ)": 8.26, "CCSD(T)": 8.46}, {"member": "Y(OH)3", "ωB97M-V": 10.56, "PBE0-D3(BJ)": 9.93, "r²SCAN-D4": 9.5, "B2GP-PLYP-D3(BJ)": 10.36, "CCSD(T)": 10.7}], "agreement": {"margin": 0.05, "all methods": {"on_each_member's_sign": {"agree": 3, "disagree": 0}, "on_each_pair's_order": {"agree": 3, "disagree": 0}}, "PBE0-D3(BJ) against ωB97M-V": {"on_each_member's_sign": {"agree": 3, "disagree": 0}, "on_each_pair's_order": {"agree": 3, "disagree": 0}, "mean_difference": -0.47, "mean_absolute_difference_as_percent_of_the_mean_size": 5.1, "mean_absolute_difference_in_changes_between_members_as_percent_of_their_mean_size": 11.8}, "r²SCAN-D4 against ωB97M-V": {"on_each_member's_sign": {"agree": 3, "disagree": 0}, "on_each_pair's_order": {"agree": 3, "disagree": 0}, "mean_difference": -0.777, "mean_absolute_difference_as_percent_of_the_mean_size": 8.4, "mean_absolute_difference_in_changes_between_members_as_percent_of_their_mean_size": 20.4}, "B2GP-PLYP-D3(BJ) against ωB97M-V": {"on_each_member's_sign": {"agree": 3, "disagree": 0}, "on_each_pair's_order": {"agree": 3, "disagree": 0}, "mean_difference": -0.197, "mean_absolute_difference_as_percent_of_the_mean_size": 2.1, "mean_absolute_difference_in_changes_between_members_as_percent_of_their_mean_size": 0.5}, "CCSD(T) against ωB97M-V": {"on_each_member's_sign": {"agree": 3, "disagree": 0}, "on_each_pair's_order": {"agree": 3, "disagree": 0}, "mean_difference": 0.0467, "mean_absolute_difference_as_percent_of_the_mean_size": 0.6, "mean_absolute_difference_in_changes_between_members_as_percent_of_their_mean_size": 7.1}}}, {"quantity": "the adiabatic ionisation energy, in eV", "methods_and_checks": ["Single points in PySCF, in a triple-zeta basis with diffuse functions (quadruple zeta for CCSD(T)), on ωB97X-D3(BJ) structures, with a shared spin–orbit shift and, unless the value is vertical, zero-point energy. A member may never have been made. Each ion has the lowest form that any start reached. Other isomers weren't searched for, and may lie lower. The check that follows covers only the members that are marked as within it. On 23 measured adiabatic ionisation energies of transition metals' compounds (small oxides, carbonyls, Cp compounds and three monofluorides), ωB97M-V is off by a mean of 0.22 eV (2.9%), which passes the limit of 5% that was set beforehand, as do its trends."], "members": [{"member": "YMe3", "ωB97M-V": 7.84, "PBE0-D3(BJ)": 7.67, "r²SCAN-D4": 7.53, "B2GP-PLYP-D3(BJ)": 7.72, "CCSD(T)": 7.83}, {"member": "YMe2(OH)", "ωB97M-V": 7.77, "PBE0-D3(BJ)": 7.6, "r²SCAN-D4": 7.44, "B2GP-PLYP-D3(BJ)": 7.66, "CCSD(T)": 7.77}, {"member": "Y(OH)3", "ωB97M-V": 9.7, "PBE0-D3(BJ)": 9.45, "r²SCAN-D4": 9.26, "B2GP-PLYP-D3(BJ)": 9.78, "CCSD(T)": 9.9}], "agreement": {"margin": 0.05, "all methods": {"on_each_member's_sign": {"agree": 3, "disagree": 0}, "on_each_pair's_order": {"agree": 3, "disagree": 0}}, "PBE0-D3(BJ) against ωB97M-V": {"on_each_member's_sign": {"agree": 3, "disagree": 0}, "on_each_pair's_order": {"agree": 3, "disagree": 0}, "mean_difference": -0.197, "mean_absolute_difference_as_percent_of_the_mean_size": 2.3, "mean_absolute_difference_in_changes_between_members_as_percent_of_their_mean_size": 4.1}, "r²SCAN-D4 against ωB97M-V": {"on_each_member's_sign": {"agree": 3, "disagree": 0}, "on_each_pair's_order": {"agree": 3, "disagree": 0}, "mean_difference": -0.36, "mean_absolute_difference_as_percent_of_the_mean_size": 4.3, "mean_absolute_difference_in_changes_between_members_as_percent_of_their_mean_size": 6.7}, "B2GP-PLYP-D3(BJ) against ωB97M-V": {"on_each_member's_sign": {"agree": 3, "disagree": 0}, "on_each_pair's_order": {"agree": 3, "disagree": 0}, "mean_difference": -0.05, "mean_absolute_difference_as_percent_of_the_mean_size": 1.2, "mean_absolute_difference_in_changes_between_members_as_percent_of_their_mean_size": 10.4}, "CCSD(T) against ωB97M-V": {"on_each_member's_sign": {"agree": 3, "disagree": 0}, "on_each_pair's_order": {"agree": 3, "disagree": 0}, "mean_difference": 0.0633, "mean_absolute_difference_as_percent_of_the_mean_size": 0.8, "mean_absolute_difference_in_changes_between_members_as_percent_of_their_mean_size": 10.9}}}, {"quantity": "the adiabatic electron affinity, in eV", "methods_and_checks": ["Single points in PySCF, in a triple-zeta basis with diffuse functions (quadruple zeta for CCSD(T)), on ωB97X-D3(BJ) structures, with a shared spin–orbit shift and, unless the value is vertical, zero-point energy. A member may never have been made. Each ion has the lowest form that any start reached. Other isomers weren't searched for, and may lie lower. The check that follows covers only the members that are marked as within it. On 36 measured adiabatic electron affinities of transition metals' compounds (mostly oxides and carbonyls, with only two halides), ωB97M-V is off by a mean of 0.20 eV (9.8%), which passes the limit of 12% that was set beforehand, as do its trends."], "members": [{"member": "YMe3", "ωB97M-V": 0.64, "PBE0-D3(BJ)": 0.79, "r²SCAN-D4": 0.82, "B2GP-PLYP-D3(BJ)": 0.79, "CCSD(T)": 0.86}, {"member": "YMe2(OH)", "ωB97M-V": 0.52, "PBE0-D3(BJ)": 0.7, "r²SCAN-D4": 0.74, "B2GP-PLYP-D3(BJ)": 0.66, "CCSD(T)": 0.72}, {"member": "Y(OH)3", "note": "Y(OH)3⁻ keeps 1 imaginary mode, of up to 72i cm⁻¹, which pushing the atoms that way didn't remove.", "ωB97M-V": 0.21, "PBE0-D3(BJ)": 0.39, "r²SCAN-D4": 0.41, "B2GP-PLYP-D3(BJ)": 0.34, "CCSD(T)": 0.38}], "agreement": {"margin": 0.05, "all methods": {"on_each_member's_sign": {"agree": 3, "disagree": 0}, "on_each_pair's_order": {"agree": 3, "disagree": 0}}, "PBE0-D3(BJ) against ωB97M-V": {"on_each_member's_sign": {"agree": 3, "disagree": 0}, "on_each_pair's_order": {"agree": 3, "disagree": 0}, "mean_difference": 0.17, "mean_absolute_difference_as_percent_of_the_mean_size": 37.2, "mean_absolute_difference_in_changes_between_members_as_percent_of_their_mean_size": 7.0}, "r²SCAN-D4 against ωB97M-V": {"on_each_member's_sign": {"agree": 3, "disagree": 0}, "on_each_pair's_order": {"agree": 3, "disagree": 0}, "mean_difference": 0.2, "mean_absolute_difference_as_percent_of_the_mean_size": 43.8, "mean_absolute_difference_in_changes_between_members_as_percent_of_their_mean_size": 9.3}, "B2GP-PLYP-D3(BJ) against ωB97M-V": {"on_each_member's_sign": {"agree": 3, "disagree": 0}, "on_each_pair's_order": {"agree": 3, "disagree": 0}, "mean_difference": 0.14, "mean_absolute_difference_as_percent_of_the_mean_size": 30.7, "mean_absolute_difference_in_changes_between_members_as_percent_of_their_mean_size": 4.7}, "CCSD(T) against ωB97M-V": {"on_each_member's_sign": {"agree": 3, "disagree": 0}, "on_each_pair's_order": {"agree": 3, "disagree": 0}, "mean_difference": 0.197, "mean_absolute_difference_as_percent_of_the_mean_size": 43.1, "mean_absolute_difference_in_changes_between_members_as_percent_of_their_mean_size": 11.6}}}, {"quantity": "the peak of the total cross section for ionisation by electrons, in Å²", "methods_and_checks": ["The binary-encounter-Bethe (BEB) model, on PySCF's Hartree–Fock orbitals with its threshold moved to DFT's ionisation energy, or on G₀W₀'s levels from ωB97X-D3(BJ). Both have core potentials beyond Ne. On 1 measured peak cross section of a transition metal's compound, BEB on Hartree–Fock's levels is off by 0.30 Å² (2.0%), but that is too few to judge."], "members": [{"member": "YMe3", "BEB on Hartree–Fock's levels": 15.2, "BEB on G₀W₀'s levels": 16.4}, {"member": "YMe2(OH)", "BEB on Hartree–Fock's levels": 13.0, "BEB on G₀W₀'s levels": 14.5}, {"member": "Y(OH)3", "BEB on Hartree–Fock's levels": 9.85, "BEB on G₀W₀'s levels": 11.2}], "agreement": {"BEB on G₀W₀'s levels against BEB on Hartree–Fock's levels": {"on_each_member's_sign": {"agree": 3, "disagree": 0}, "on_each_pair's_order": {"agree": 3, "disagree": 0}, "mean_difference": 1.35, "mean_absolute_difference_as_percent_of_the_mean_size": 10.6, "mean_absolute_difference_in_changes_between_members_as_percent_of_their_mean_size": 5.6}}}, {"quantity": "the mean static electronic polarisability, in Å³", "methods_and_checks": ["ωB97M-V without its VV10 term, in PySCF, with all electrons in x2c-TZVPPall and diffuse functions. The polarisability is the electronic part alone, from the dipole in small static fields. The check that follows covers only the members that are marked as within it. On 16 measured polarisabilities (of hydrides, halides, three metallocenes and OsO4), ωB97M-V is off by a mean of 0.31 Å³ (3.6%), which passes the limit of 6% that was set beforehand, as do its trends."], "members": [{"member": "YMe3", "ωB97M-V": 12.8}, {"member": "YMe2(OH)", "ωB97M-V": 10.8}, {"member": "Y(OH)3", "ωB97M-V": 7.29}]}]}